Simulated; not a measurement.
{"formula": "YRh4Sn3", "space_group": "R-3m", "property": "electric field gradients and quadrupole couplings", "method": {"name": "r²SCAN", "program": "dft", "known_error": "In our tests on 74 crystals, 83 quadrupole couplings of various elements lay typically 10% from the measured ones, and within 25% four times in five, though small ones can be far off."}, "notes": ["The gradients are for atoms at rest. Vzz is the tensor's principal value of largest size. A site's number counts its element's sites in the structure's order.", "Spin–orbit coupling is left out, which can move the gradients at and beside Sn. In our tests it moved some heavy elements' by next to nothing, and Bi's in Bi₂Se₃ by over half."], "caution": "Some of these results are doubtful; see the notes after them.", "values": {"sites": {"Y": {"Vzz_1e21_V_per_m2": -3.45, "asymmetry": 0.0}, "Rh1": {"Vzz_1e21_V_per_m2": 1.78, "asymmetry": 0.0, "Vzz_axis": "along c (towards a neighbouring Sn)"}, "Rh2": {"Vzz_1e21_V_per_m2": 4.09, "asymmetry": 0.0, "Vzz_axis": "along c (towards a neighbouring Sn)"}, "Sn1": {"Vzz_1e21_V_per_m2": -10.3, "asymmetry": 0.0}, "Sn2": {"Vzz_1e21_V_per_m2": 19.3, "asymmetry": 0.0}}}, "structure": {"cell": {"a": 4.548, "c": 23.962}, "sites": [["Y", "3a", 0, 0, 0], ["Rh", "6c", 0, 0, 0.1307], ["Rh", "6c", 0, 0, 0.3939], ["Sn", "3b", 0, 0, 0.5], ["Sn", "6c", 0, 0, 0.2542]], "relaxed_in": "r²SCAN", "starting_structure": "a calculated one from the Alexandria database"}, "ground_state": {"method": "r²SCAN", "program": "dft", "energy_above_hull_meV_per_atom": 73, "magnetic_order": "none"}, "notes_on_the_results": {"notes": ["At Rh1, a coarser mesh of k-points changes the gradient by 5%.", "By Löwdin's projections, Rh1's d orbitals hold 8.52 electrons, and dxy + dx²−y² − (dxz + dyz)/2 − dz² is +0.01, with z along the axis of Vzz; Rh2's d orbitals hold 8.53 electrons, and dxy + dx²−y² − (dxz + dyz)/2 − dz² is −0.04, with z along the axis of Vzz. These counts move charge from anions to cations, so they compare only between sites with like neighbours, and to about 0.03 electron. A positive imbalance makes Vzz more positive, but uneven p orbitals, which aren't counted, often outweigh it.", "At Y, Sn1 and Sn2, a coarser mesh of k-points may change the gradient by up to a quarter, or by 0.04 × 10²¹ V/m² where it is small."]}, "run_times": {"this_property": ["r²SCAN single point with electric field gradients (8 atoms, 2,916 k-points): 15 s on 16 vCPUs (AMD EPYC).", "r²SCAN single point with electric field gradients (8 atoms, 1,372 k-points): 24 s on 4 vCPUs (AMD EPYC).", "r²SCAN single point (8 atoms, 784 k-points): 23 s on 4 vCPUs (AMD EPYC).", "Together these used 7.1 vCPU-minutes."]}}